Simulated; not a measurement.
{"formula": "Pb3VBr8", "space_group": "R-3m", "property": "magnetic ground state among collinear orders", "method": {"name": "r²SCAN+U+rVV10 (U = 1 eV on V)", "program": "dft", "known_error": "On oxides and halides with a U in our tests, it told rightly whether a magnet has a net moment or is an antiferromagnet in 158 of 184, missed measured ordered moments by 0.3 μB on average, and gave an order to 10 of 11 that really have none. Its competing phases and elements may have used any of our builds. Put on one zero, their energies agreed within 0.13 meV per atom in nine of ten, but about one magnetic run in fifty ended in another state."}, "notes": ["The moments are spins alone, and a site's is that within a sphere whose radius is about 0.4 of its atom's shortest bond.", "The values with spin–orbit coupling rest on a further run, with no atom moved and the spins started along c. All the others leave it out.", "In our tests on five chlorides and bromides, the gap in r²SCAN with a U was up to 1.5 eV too narrow.", "With spin–orbit coupling a gap in r²SCAN+U+rVV10 is usually too narrow, so it needn't be nearer the real one than the gap without."], "caution": "Some of these results are doubtful; see the notes after them.", "values": {"magnetic_order": "antiferromagnetic", "kind_of_order_is_decided_in_this_method": false, "net_moment_μB_per_formula_unit": 0.0, "site_moments_μB": {"V": [2.62, -2.62]}, "with_spin_orbit": {"sizes_of_spin_moments_μB": {"V": 2.62}}, "without_it_on_the_same_k_points": {"sizes_of_spin_moments_μB": {"V": 2.62}}, "list_of_orders": [{"order": "the ground state's order (spins opposed in 2/3 of the V–V pairs at 8.02 Å)", "energy_meV_per_magnetic_atom": -0.4}, {"order": "spins opposed in 1/3 of the V–V pairs at 8.02 Å", "energy_meV_per_magnetic_atom": -0.4}, {"order": "spins opposed in all of the V–V pairs at 8.02 Å", "energy_meV_per_magnetic_atom": -0.3}, {"order": "parallel spins", "energy_meV_per_magnetic_atom": 0}]}, "structure": {"cell": {"a": 8.537, "c": 18.977}, "sites": [["Pb", "9d", 0.5, 0, 0.5], ["V", "3b", 0, 0, 0.5], ["Br", "6c", 0, 0, 0.2569], ["Br", "18h", 0.1487, 0.8513, 0.5826]], "relaxed_in": "r²SCAN+U+rVV10 (U = 1 eV on V)", "starting_structure": "a calculated one from the Alexandria database"}, "ground_state": {"method": "r²SCAN+U+rVV10", "program": "dft", "energy_above_hull_meV_per_atom": 54}, "notes_on_the_results": {"notes": ["By their coarse meshes of k-points, the list's energies can be several meV off.", "The magnetic order is undecided, since the lowest states are too close to rank with confidence. One of them has a net moment of 3.0 μB per formula unit, and the values are for another. Spins are opposed in 2/3 of the V–V pairs at 8.02 Å and in 2/3 at 8.54 Å. The spins form alternating (012) layers, 5.8 Å apart. With its spins parallel, the net moment is 3.00 μB per formula unit, which counts the spin outside the spheres too. The spins lie 8.0 Å or more apart and hardly couple, so they would be paramagnetic at all but the lowest temperatures.", "This is the lowest state found from eight collinear starts. The list's distances and energies, per V, are from rougher runs with fewer k-points, on the structure relaxed from parallel spins. With the full k-points, and relaxed only where that promised a gain, this state lies 0.4 meV per V below parallel spins. Relaxing this order promised next to no gain, so its structure is the one to which the parallel start relaxed. The gap depends on the order: in r²SCAN+U+rVV10 and on the same k-points, another state, with a net moment of 3.0 μB per formula unit, has a gap that is 0.06 eV narrower. The list leaves out the state without moments, which lies at +3109."]}}